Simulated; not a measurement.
{"formula": "FeCo5Pt12", "space_group": "Cmmm", "property": "electric field gradients and quadrupole couplings", "method": {"name": "r²SCAN", "program": "our DFT code", "known_error": "In our tests on 74 crystals, none a known magnet or with a U, 83 quadrupole couplings lay typically 10% from the measured ones, but small ones can be far off, and in four salts with nearly degenerate d orbitals Fe's Mössbauer splittings were mostly 1.6 to 3 times too large."}, "notes": ["The gradients are for atoms at rest. Vzz is the tensor's principal value of largest size. A coupling is the size of eQVzz/h, for the isotope's tabulated quadrupole moment Q (Stone, IAEA, INDC(NDS)-0833, 2021). A site's number counts its element's sites in the structure's order. The gradients are calculated with harder PAW data than usual, which can change the gradients at elements other than Pt by about a tenth.", "Spin–orbit coupling is left out, which can move the gradients at and beside Pt. In our tests it moved some heavy elements' by next to nothing, and Bi's in Bi₂Se₃ by over half.", "The gradients are those of the magnetic state, whose order, uneven filling of the orbitals or slight distortion can give a site a gradient or an asymmetry that the structure's symmetry forbids. Where it makes a site's atoms differ, the largest is given. An NQR line leaves out the hyperfine field of that order, which would split it.", "The remaining notes are on the crystal's structure and ground state.", "r²SCAN can give a metal moments that are too large, or that the real one lacks, and can choose the wrong order."], "caution": "Some of these results are doubtful; see the notes after them.", "values": {"sites": {"Fe": {"Vzz_1e21_V_per_m2": -1.11, "asymmetry": 0.06}, "Co1": {"Vzz_1e21_V_per_m2": -6.63, "asymmetry": 0.03, "isotope": "59Co", "quadrupole_coupling_size_MHz": 67.4, "highest_NQR_line_MHz": 14.4}, "Co2": {"Vzz_1e21_V_per_m2": -5.81, "asymmetry": 0.06, "isotope": "59Co", "quadrupole_coupling_size_MHz": 59.0, "highest_NQR_line_MHz": 12.6}, "Co3": {"Vzz_1e21_V_per_m2": -3.99, "asymmetry": 0.01, "isotope": "59Co", "quadrupole_coupling_size_MHz": 40.5, "highest_NQR_line_MHz": 8.68}}}, "structure": {"cell": {"a": 11.448, "b": 11.534, "c": 3.844}, "sites": [["Fe", "2a", 0, 0, 0], ["Co", "2c", 0.5, 0, 0.5], ["Co", "4i", 0, 0.3368, 0], ["Co", "4j", 0, 0.1678, 0.5], ["Pt", "4g", 0.3413, 0, 0], ["Pt", "4h", 0.1571, 0, 0.5], ["Pt", "8p", 0.157, 0.1675, 0], ["Pt", "8q", 0.1578, 0.3336, 0.5]], "relaxed_in": "r²SCAN", "starting_structure": "a guess, made by putting other elements into another crystal's structure, and relaxing or resizing it with learned potentials"}, "ground_state": {"method": "r²SCAN", "program": "our DFT code", "energy_above_hull_meV_per_atom": 0, "magnetic_order": "ferromagnetic"}, "notes_on_the_results": {"notes": ["At Pt1, a coarser mesh of k-points changes the gradient by 6%.", "At Pt2, a coarser mesh of k-points changes the gradient by 6%.", "At Pt3, a coarser mesh of k-points changes the gradient by 5%.", "At Pt4, a coarser mesh of k-points changes the gradient by 5%.", "By Löwdin's projections, Pt2's d orbitals hold 9.03 electrons, and dxy + dx²−y² − (dxz + dyz)/2 − dz² is −0.05, with z along the axis of Vzz; Pt3's d orbitals hold 9.03 electrons, and dxy + dx²−y² − (dxz + dyz)/2 − dz² is −0.05, with z along the axis of Vzz; Pt4's d orbitals hold 9.03 electrons, and dxy + dx²−y² − (dxz + dyz)/2 − dz² is −0.05, with z along the axis of Vzz. These counts move charge from anions to cations, so they compare only between sites with like neighbours, and to about 0.03 electron. A positive imbalance makes Vzz more positive, but uneven p orbitals, which aren't counted, often outweigh it.", "The gradient at Pt1, Pt2, Pt3 and Pt4 is what is left of large parts that cancel. In our repeats of gradients over 0.3 × 10²¹ V/m² that passed our other checks, our DFT code's and VASP's sizes differed by over a quarter at 3 of 36 sites of Pd and 12 of 55 of Pt.", "At Fe, Co1, Co2 and Co3, a coarser mesh of k-points may change the gradient by up to a quarter, or by 0.04 × 10²¹ V/m² where it is small."]}, "run_times": {"this_property": ["Our DFT code, r²SCAN single point with electric field gradients, 2 runs (18 atoms, spin-polarised, 800 eV cutoff): 5.6 min (324 k-points) and 9.6 min (704 k-points) on 16 vCPUs (Intel Xeon).", "Our DFT code, r²SCAN single point (18 atoms, 768 k-points, spin-polarised): 8.9 min on 16 vCPUs (Intel Xeon).", "Together these used 6.4 vCPU-hours."]}}